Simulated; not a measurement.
{"formula": "Rh2CrSn", "space_group": "I4/mmm", "property": "orbital make-up of the electronic states", "method": {"name": "r²SCAN, with Löwdin's projections of the states", "program": "our DFT code", "known_error": "In our tests on 61 crystals, our DFT code and VASP agreed within 0.05 eV on a centre and 1 point on a share nine times in ten, but another choice of orbitals often changes a share by 10 to 60% of itself, and typically moves a centre by 0.1 eV, or by 0.3 for an early metal's d and 0.7 for a metal's p."}, "notes": ["Our DFT code projects the states on free atoms' orbitals, made orthogonal by Löwdin's method, and our own script averages over energy, so counts and shares are approximate.", "A shell's centre is the mean energy of the middle 80% of its filled states, over all its element's atoms, and its marks are the means around their 10% and 90% points. Its count includes its share of the bonds, so a formally empty shell has one too.", "Energies are from the Fermi level, and states are counted down to −12 eV, or −17 for Cr 3d, Sn 5s and Sn 5p. A shell may have gaps between its marks, so its centre is a mean and needn't be a level. Weight in a distant band can pull a mark far out, and the centre too.", "Densities of states are of both spins, and are converged to about 5%, except beside narrow peaks and in dips. Those at the Fermi level are averaged over about 0.1 eV, so beside a steep edge they take in its tail.", "The rest of the states lies in shells that aren't named, such as most elements' outer s, or in no orbital, as between the atoms. Most metals' empty p shells aren't projected on, so their neighbours' counts and shares take in part of that weight.", "These states are calculated without spin–orbit coupling, which would split Sn 5p.", "The remaining notes are on the crystal's structure and ground state.", "r²SCAN can give a metal moments that are too large, or that the real one lacks, and can choose the wrong order."], "values": {"filled_shells": {"Rh 4d": {"electrons_per_atom": 8.4, "centre_eV": -2.74, "lower_mark_eV": -4.7, "upper_mark_eV": -1.1}, "Cr 3d": {"electrons_per_atom": 4.9, "centre_eV": -2.05, "lower_mark_eV": -4.5, "upper_mark_eV": -0.6}, "Sn 5s": {"electrons_per_atom": 1.3, "centre_eV": -8.5, "lower_mark_eV": -9.8, "upper_mark_eV": -2.7}, "Sn 5p": {"electrons_per_atom": 2.7, "centre_eV": -4.15, "lower_mark_eV": -5.9, "upper_mark_eV": -1.2}}, "states_at_the_fermi_level_per_eV_per_atom": 0.53, "mean_states_per_eV_per_atom_in_ranges_from_the_fermi_level": {"−1.5 to 0 eV": 0.97, "−0.3 to 0 eV": 0.39, "0 to 0.3 eV": 0.65, "0 to 1.5 eV": 0.53}, "shares_at_the_fermi_level_percent": {"Rh 4d": 48, "Cr 3d": 43, "Sn 5p": 5, "the rest": 4}, "states_at_the_fermi_level_per_eV_per_atom_of_its_element": {"Rh 4d": 0.51, "Cr 3d": 0.9, "Sn 5s": 0.005, "Sn 5p": 0.11}}, "structure": {"cell": {"a": 4.108, "c": 7.174}, "sites": [["Rh", "4d", 0, 0.5, 0.25], ["Cr", "2a", 0, 0, 0], ["Sn", "2b", 0, 0, 0.5]], "relaxed_in": "r²SCAN", "starting_structure": "a calculated one from the Materials Project"}, "ground_state": {"method": "r²SCAN", "program": "our DFT code", "energy_above_hull_meV_per_atom": 0, "magnetic_order": "antiferromagnetic"}, "notes_on_the_results": {"notes": ["Within 1.5 eV of the Fermi level the density of states, per eV and atom and averaged over about 0.1 eV, is highest (1.74) at the lower end of that range. Within 1.5 eV of the Fermi level it is lowest (0.17) at +0.55 eV."]}, "run_times": {"this_property": ["Our DFT code, r²SCAN single point with density of states (8 atoms, 405 k-points, 2,304-point k-mesh for the density of states, spin-polarised): 9 s on 16 vCPUs (AMD EPYC)."]}}